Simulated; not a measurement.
{"material": "amorphous SiO₂/largely crystalline HfO₂ with an oxide layer of 75% Ti and 25% Be", "family": "dipole layers between amorphous silica and largely crystalline hafnia", "design": {"dopant": "Ti", "codopant": "Be", "share": 25}, "added_cations_1e14_per_cm2": {"Be": 1.81, "Ti": 5.44}, "method": "Learned potentials made this structure. NEP89 quenched the two films, and PET-MAD relaxed them, and then, with every mass set to 25 u, melted the middle of the stack at 5000 K, held it at 3200 K for 4.5 ps, cooled it to 1400 K in 9 ps and then to 100 K, and relaxed it. r²SCAN at 500 eV (PAW, Γ point, dipole correction) then relaxed it for up to 12 steps, towards 0.12 eV/Å. Atoms tagged 0 stayed where the potentials put them, and those tagged 2 moved as one body. The undoped stacks' and crystalline oxides' values were calculated beforehand in the DFT code, with the same PAW files. A threshold shift is the vacuum step of a blank, which is the same stack with a layer of HfO₂, less this stack's.", "check_against_measurements": "This method missed its check: for six elements, differences between mean shifts were 0.32 V off, where 0.25 was allowed and predicting no change gives 0.44. That supports a large change's direction, and not its size. The other quantities are unchecked. No measured shift was compared for Be. Measured with Ti alone, in other stacks: about +0.25 V for 1 nm of its oxide (Maeng et al., Applied Physics Letters 96, 082905, 2010).", "limits": "There is no silicon channel, gate metal or fixed charge, and the layer was put at the interface by hand. The potentials have no explicit long-range electrostatics. PET-MAD's energies favour large dipoles more than r²SCAN's do, so it probably exaggerates differences between layers. The slab's free faces can set its gap. The melt's height is fixed by an assumed volume for each oxide, which the added thickness mostly repeats.", "note": "This is one small glass. Its step scatters from glass to glass by 0.6 to 1.2 V, depending on the layer, so only the mean of many is a prediction. A state's shares are as the DFT code divides it among the atoms, and another division would give other shares.", "zero_of_the_shifts": "The blank only adds HfO₂ to HfO₂, which should shift nothing, yet its vacuum step lies 0.26 ± 0.05 V from that of the stack with no layer, for an unknown cause. So the zero of these shifts is unsure by about that much, and those from the blank were mostly more negative than the measured ones. This layer's mean shift is negative from the blank and positive from the stack with no layer, so the calculation doesn't show which way it moves a threshold.", "threshold_shift_of_all_cells_V": {"mean": -0.066, "standard_error": 0.066, "cells": 126, "mean_from_the_stack_with_no_layer": 0.199}, "r2SCAN": {"vacuum_step_hafnia_less_silica_eV": -1.215, "slab_gap_eV": 3.242, "highest_filled_state_shares": {"O": 0.94, "Si": 0.0, "Hf": 0.03, "Ti": 0.02, "Be": 0.01}, "lowest_empty_state_shares": {"O": 0.2, "Si": 0.02, "Hf": 0.0, "Ti": 0.78, "Be": 0.0}, "threshold_shift_V": -0.647, "largest_force_left_eV_per_angstrom": 0.085, "dopants": {"Be": {"effective_coordination_number": 2.94, "oxygen_bond_angstrom": 1.54, "share_of_its_oxygens_on_Si": 0.5, "share_of_its_oxygens_on_Hf": 0.5}, "Ti": {"effective_coordination_number": 4.55, "oxygen_bond_angstrom": 1.881, "share_of_its_oxygens_on_Si": 0.43, "share_of_its_oxygens_on_Hf": 0.67}}, "Si_O_Si_bridges": 40, "oxygens_on_one_Si": 16, "O_O_bonds": 0}, "structure_from_the_learned_potentials": {"cell_angstrom": [10.5, 10.5, 28.0], "elements": "O O O O Si O Si O O O O O Si O O Si Si Si O Si Si O O O Si O Si O O Si O O O Si O O O O O Si Si O O Si O O O O O Si Si O O O O O O Si Si O Si O O O Si Si O O Si O O Si O Hf Hf O O O O O O O O O O O O Hf O O Hf Hf O O O Hf Hf O O Hf O Hf Hf O Hf Hf Hf Hf O O Hf O Hf O O O O O O O O O O Hf O O O O Hf Hf Hf Hf O O O O Hf O Hf O O Hf O O O O O O O O O Ti O Ti O Ti Ti Be Be Ti O O Ti O O O", "tags": "0100111100100001010001101111000100100000111011001000101111110001101011012121122222111221122212221112111211211122221211112111212221121222222121111111111111111111111111", "positions_angstrom": [[7.958, 3.794, 7.39], [6.021, 8.428, 9.802], [5.118, 6.359, 5.09], [9.864, 5.05, 5.839], [2.93, 9.634, 9.331], [0.993, 2.824, 9.656], [4.569, 4.326, 9.926], [3.02, 8.76, 10.701], [9.252, 0.925, 7.541], [0.346, 1.408, 5.408], [6.923, 1.244, 16.103], [6.62, 9.999, 7.404], [1.799, 3.466, 8.352], [5.679, 4.941, 7.179], [5.818, 0.955, 5.231], [6.725, 2.619, 15.231], [1.825, 1.175, 6.086], [5.259, 0.732, 13.296], [1.164, 7.209, 6.297], [4.845, 2.131, 5.782], [5.746, 4.946, 5.546], [5.992, 3.654, 9.425], [8.463, 1.447, 11.957], [1.703, 10.051, 6.091], [1.001, 1.281, 10.267], [6.086, 0.368, 11.962], [8.634, 7.691, 11.868], [7.177, 6.921, 11.639], [5.318, 7.782, 7.419], [0.31, 5.913, 6.871], [3.46, 8.271, 5.745], [4.169, 3.662, 11.358], [8.858, 8.914, 8.57], [5.643, 9.071, 8.353], [3.514, 9.146, 13.346], [2.117, 8.838, 8.17], [7.311, 4.863, 5.081], [4.976, 3.59, 5.03], [1.847, 2.175, 7.374], [2.095, 8.552, 6.572], [8.952, 7.352, 9.009], [3.091, 6.651, 12.355], [7.657, 0.355, 9.764], [9.296, 1.217, 5.912], [9.539, 7.298, 13.174], [3.29, 4.005, 8.936], [4.357, 10.012, 8.671], [9.771, 6.56, 7.896], [7.533, 6.54, 9.074], [6.4, 3.652, 7.863], [5.002, 7.804, 5.819], [8.697, 2.614, 5.336], [0.69, 7.511, 15.172], [8.28, 0.032, 5.362], [10.24, 0.378, 9.796], [8.239, 9.284, 11.896], [5.081, 5.895, 10.153], [8.981, 0.014, 8.856], [7.612, 0.204, 11.38], [0.191, 2.729, 13.58], [6.719, 10.214, 5.766], [3.318, 1.574, 5.508], [5.481, 2.404, 7.292], [1.113, 1.073, 11.868], [2.747, 8.184, 12.2], [8.514, 4.124, 5.893], [2.316, 0.576, 9.638], [6.064, 8.851, 5.142], [6.385, 6.871, 10.188], [9.529, 7.354, 10.536], [1.253, 4.799, 7.603], [1.104, 3.511, 14.624], [6.216, 2.55, 21.147], [9.011, 9.516, 18.83], [7.681, 2.548, 22.539], [7.572, 7.866, 19.188], [7.525, 4.329, 18.978], [0.963, 6.051, 21.15], [0.963, 9.555, 21.146], [0.966, 2.554, 21.156], [8.939, 9.564, 20.949], [3.727, 7.804, 22.906], [0.008, 9.69, 17.341], [4.212, 6.851, 14.737], [8.116, 2.893, 14.478], [6.533, 4.296, 22.969], [3.69, 9.565, 20.95], [0.968, 7.757, 17.244], [1.719, 2.977, 18.408], [3.725, 4.302, 22.916], [5.103, 7.799, 21.44], [7.685, 6.048, 22.538], [4.764, 6.554, 17.222], [1.288, 7.803, 22.959], [8.941, 2.552, 20.957], [5.097, 0.801, 21.439], [5.959, 5.83, 15.564], [4.783, 2.048, 17.318], [9.853, 6.13, 17.135], [10.347, 0.804, 21.441], [5.606, 10.151, 14.452], [4.216, 8.705, 15.352], [3.481, 9.438, 18.737], [6.538, 7.799, 22.965], [3.582, 6.153, 18.762], [7.525, 9.678, 15.437], [7.686, 9.552, 22.536], [3.573, 2.443, 18.842], [10.08, 0.841, 19.251], [2.378, 0.575, 18.399], [2.435, 6.051, 22.536], [6.212, 9.55, 21.15], [2.434, 2.552, 22.544], [8.973, 4.303, 22.913], [4.328, 4.303, 19.218], [1.281, 0.801, 22.968], [9.715, 2.591, 17.289], [0.293, 4.782, 15.241], [4.907, 7.836, 19.304], [10.092, 4.436, 19.224], [8.972, 0.8, 22.914], [10.114, 7.817, 19.157], [6.148, 3.888, 15.98], [8.575, 6.039, 18.815], [6.53, 0.801, 22.965], [2.693, 8.763, 16.672], [3.723, 0.804, 22.912], [1.285, 4.305, 22.97], [10.35, 7.804, 21.437], [8.594, 2.722, 18.947], [0.578, 4.308, 17.325], [10.349, 4.3, 21.445], [7.467, 9.595, 17.444], [8.94, 6.054, 20.953], [8.977, 7.805, 22.906], [3.693, 6.048, 20.953], [2.434, 9.555, 22.534], [3.69, 2.556, 20.958], [5.097, 4.297, 21.444], [8.756, 8.15, 15.62], [6.214, 6.047, 21.154], [0.744, 1.156, 17.402], [4.98, 9.607, 17.313], [6.171, 8.063, 15.708], [1.252, 8.739, 12.661], [1.407, 2.699, 16.012], [1.518, 0.324, 14.763], [1.973, 5.777, 17.56], [4.777, 0.69, 19.378], [7.178, 6.337, 17.3], [7.373, 1.146, 18.895], [2.049, 0.133, 13.194], [2.525, 3.809, 13.875], [9.338, 6.526, 15.183], [3.733, 1.235, 13.016], [9.187, 1.752, 13.584], [4.11, 3.374, 13.126], [0.401, 7.956, 13.72], [3.958, 6.083, 13.456], [6.274, 7.858, 17.827], [7.767, 5.83, 14.707], [2.291, 7.848, 18.975], [5.955, 0.768, 17.787], [8.929, 0.202, 14.446], [5.687, 2.232, 13.936], [4.968, 4.868, 13.654]]}, "structure_after_r2SCAN": {"cell_angstrom": [10.5, 10.5, 28.0], "elements": "O O O O Si O Si O O O O O Si O O Si Si Si O Si Si O O O Si O Si O O Si O O O Si O O O O O Si Si O O Si O O O O O Si Si O O O O O O Si Si O Si O O O Si Si O O Si O O Si O Hf Hf O O O O O O O O O O O O Hf O O Hf Hf O O O Hf Hf O O Hf O Hf Hf O Hf Hf Hf Hf O O Hf O Hf O O O O O O O O O O Hf O O O O Hf Hf Hf Hf O O O O Hf O Hf O O Hf O O O O O O O O O Ti O Ti O Ti Ti Be Be Ti O O Ti O O O", "tags": "0100111100100001010001101111000100100000111011001000101111110001101011012121122222111221122212221112111211211122221211112111212221121222222121111111111111111111111111", "positions_angstrom": [[7.958, 3.794, 7.39], [6.031, 8.45, 9.795], [5.118, 6.359, 5.09], [9.864, 5.05, 5.839], [2.91, 9.694, 9.306], [0.956, 2.869, 9.636], [4.565, 4.362, 9.856], [3.002, 8.894, 10.703], [9.252, 0.925, 7.541], [0.346, 1.408, 5.408], [6.888, 1.633, 15.856], [6.62, 9.999, 7.404], [1.799, 3.466, 8.352], [5.679, 4.941, 7.179], [5.818, 0.955, 5.231], [6.693, 2.986, 14.964], [1.825, 1.175, 6.086], [5.159, 1.019, 13.156], [1.164, 7.209, 6.297], [4.845, 2.131, 5.782], [5.746, 4.946, 5.546], [5.998, 3.675, 9.421], [8.361, 1.634, 11.779], [1.703, 10.051, 6.091], [0.949, 1.332, 10.241], [5.955, 0.612, 11.807], [8.552, 7.858, 11.821], [7.148, 7.002, 11.629], [5.318, 7.782, 7.419], [0.31, 5.913, 6.871], [3.46, 8.271, 5.745], [4.106, 3.7, 11.257], [8.858, 8.914, 8.57], [5.643, 9.071, 8.353], [3.357, 9.422, 13.35], [2.117, 8.838, 8.17], [7.311, 4.863, 5.081], [4.976, 3.59, 5.03], [1.847, 2.175, 7.374], [2.095, 8.552, 6.572], [8.943, 7.357, 9.003], [2.83, 6.904, 12.382], [7.6, 0.39, 9.674], [9.296, 1.217, 5.912], [9.514, 7.559, 13.096], [3.302, 4.014, 8.863], [4.357, 10.012, 8.671], [9.771, 6.56, 7.896], [7.53, 6.538, 9.075], [6.4, 3.652, 7.863], [5.002, 7.804, 5.819], [8.697, 2.614, 5.336], [0.654, 7.903, 15.058], [8.28, 0.032, 5.362], [10.198, 0.394, 9.816], [8.077, 9.439, 11.873], [5.066, 5.928, 10.11], [8.96, 0.015, 8.847], [7.496, 0.365, 11.291], [0.139, 3.171, 13.308], [6.719, 10.214, 5.766], [3.318, 1.574, 5.508], [5.481, 2.404, 7.292], [1.024, 1.257, 11.86], [2.609, 8.451, 12.204], [8.514, 4.124, 5.893], [2.262, 0.626, 9.61], [6.064, 8.851, 5.142], [6.378, 6.893, 10.178], [9.484, 7.458, 10.534], [1.253, 4.799, 7.603], [1.015, 4.001, 14.345], [6.15, 3.014, 20.904], [8.978, 9.989, 18.592], [7.615, 3.011, 22.296], [7.535, 8.298, 18.967], [7.498, 4.713, 18.758], [0.897, 6.514, 20.907], [0.897, 10.018, 20.904], [0.9, 3.017, 20.913], [8.873, 10.027, 20.706], [3.661, 8.268, 22.663], [-0.052, 10.122, 17.12], [4.234, 7.138, 14.548], [8.049, 3.26, 14.154], [6.467, 4.759, 22.726], [3.624, 10.028, 20.707], [0.9, 8.196, 17.096], [1.684, 3.407, 18.122], [3.659, 4.766, 22.673], [5.037, 8.262, 21.197], [7.62, 6.511, 22.295], [4.662, 7.109, 16.977], [1.222, 8.267, 22.716], [8.875, 3.015, 20.714], [5.031, 1.264, 21.196], [5.949, 6.21, 15.402], [4.713, 2.48, 17.044], [9.777, 6.529, 16.96], [10.281, 1.267, 21.198], [5.541, 10.451, 14.298], [4.203, 8.972, 15.262], [3.422, 9.9, 18.513], [6.472, 8.262, 22.722], [3.517, 6.623, 18.535], [7.507, 10.056, 15.23], [7.62, 10.016, 22.292], [3.523, 2.899, 18.585], [10.015, 1.296, 19.009], [2.338, 1.024, 18.095], [2.369, 6.514, 22.292], [6.147, 10.013, 20.907], [2.368, 3.015, 22.301], [8.907, 4.766, 22.67], [4.268, 4.768, 18.951], [1.215, 1.264, 22.725], [9.7, 3.0, 17.001], [0.18, 5.237, 14.994], [4.861, 8.299, 19.083], [10.054, 4.853, 18.988], [8.906, 1.263, 22.671], [10.067, 8.273, 18.933], [6.128, 4.251, 15.728], [8.497, 6.432, 18.614], [6.464, 1.264, 22.722], [2.643, 9.178, 16.513], [3.657, 1.267, 22.669], [1.219, 4.768, 22.728], [10.284, 8.267, 21.194], [8.6, 3.114, 18.687], [0.536, 4.736, 17.094], [10.283, 4.764, 21.202], [7.428, 10.028, 17.226], [8.874, 6.517, 20.71], [8.911, 8.268, 22.663], [3.627, 6.512, 20.71], [2.368, 10.019, 22.291], [3.624, 3.019, 20.715], [5.032, 4.76, 21.201], [8.731, 8.545, 15.453], [6.148, 6.51, 20.911], [0.754, 1.574, 16.997], [4.949, 10.033, 17.099], [6.189, 8.43, 15.532], [1.131, 9.102, 12.593], [1.395, 3.213, 15.723], [1.362, 0.767, 14.835], [1.907, 6.223, 17.363], [4.717, 1.153, 19.13], [7.067, 6.704, 17.141], [7.308, 1.599, 18.641], [1.928, 0.429, 13.26], [2.441, 4.337, 13.628], [9.284, 6.887, 15.054], [3.6, 1.474, 13.007], [9.162, 2.106, 13.331], [4.031, 3.68, 13.031], [0.32, 8.277, 13.626], [3.792, 6.298, 13.374], [6.241, 8.307, 17.632], [7.721, 6.21, 14.53], [2.238, 8.305, 18.809], [5.893, 1.209, 17.537], [8.94, 0.608, 14.273], [5.611, 2.537, 13.73], [4.919, 5.156, 13.408]]}, "run_times": ["melt and quench of 2 cells with the learned potential PET-MAD, 64 runs (166 atoms): 2,324 to 5,666 s each on 4 vCPUs (AMD EPYC, Intel Xeon).", "r²SCAN relaxation, 128 runs (166 atoms): 115 to 806 s each on 16 vCPUs (AMD EPYC, Intel Xeon).", "HSE06 single point, 4 runs (166 atoms): 637 to 804 s each on 16 vCPUs (AMD EPYC, Intel Xeon)."]}